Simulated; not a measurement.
{"formula": "CaY2ZrO6", "space_group": "R3", "property": "point defect", "of": {"defect": "Y on Zr's site"}, "method": {"name": "HSE06 supercell at one k-point, with the atoms held where r²SCAN left them after a search in PBEsol, and corrected for its size", "program": "VASP 6.6.1, with our DFT code for the band gap and the permittivities, and pydefect 0.10.1 for the correction", "known_error": "This sort of defect wasn't checked systematically, but donors' levels deeper than 0.1 eV were 0.3 eV from measured ones on average, and anion vacancies' 0.5 eV; it binds localised holes less deeply than our study in r²SCAN, by up to 2 eV in the widest gaps."}, "notes": ["Charges from +3 to −1 were calculated, in a supercell of 60 atoms whose images lie 10.0 Å apart. There, at one mean-value k-point, away from Γ, VASP relaxed 14 defect structures with PBEsol, and then, with r²SCAN, the best at each charge that the defect held. A relaxation stops, often at its first step in the second functional, once it is predicted to gain under 4 meV more in the first or 8 meV in the second, and that gain is counted. One that runs out of steps may have up to 50 meV left. The size correction (after Kumagai and Oba) uses a static permittivity of 14.8 to 15.3 by axis.", "This Y has no valence electron left to give once the defect's charge is −1, so at +1 the further holes are on the host's atoms. Only the nearest neighbours are listed, so longer bonds may be left out.", "The remaining notes are on the crystal's structure and ground state.", "The gap in r²SCAN is typically 20 to 30% too narrow, by our tests."], "caution": "Some of these results are doubtful; see the notes after them.", "structure": {"cell": {"a": 5.707, "c": 14.949}, "sites": [["Ca", "3a", 0, 0, 0], ["Y", "3a", 0, 0, 0.2188], ["Y", "3a", 0, 0, 0.7207], ["Zr", "3a", 0, 0, 0.5086], ["O", "9b", 0.01, 0.3697, 0.7807], ["O", "9b", 0.0586, 0.6748, 0.2741]], "relaxed_in": "r²SCAN", "starting_structure": "a calculated one from the Alexandria database"}, "values": {"host_band_gap_eV": 6.23, "stable_charges": [1, 0, -1], "further_charges_may_be_stable": true, "transition_levels": [{"charges": "+1/0", "above_valence_band_eV": 0.1, "below_conduction_band_eV": 6.13}, {"charges": "0/-1", "above_valence_band_eV": 0.81, "below_conduction_band_eV": 5.42}]}, "ground_state": {"method": "r²SCAN", "program": "our DFT code", "energy_above_hull_meV_per_atom": 43, "magnetic_order": "none"}, "notes_on_the_results": {"notes": ["VASP then ran HSE06 on three of the defect's structures and on the perfect cell, with the atoms held. Those are the states that were stable in r²SCAN or might become so, and the hybrid hasn't tested any other charge. The valence-band top is the perfect cell's highest level, moved by r²SCAN's step from its k-point to the true top, and the gap of 6.2 eV is HSE06's by our DFT code.", "As the Fermi level rises through the gap, the defect's charge goes from +1 to 0, then −1. (+1/0) lies 0.10 eV above the valence-band top and 6.13 eV below the conduction-band bottom. (0/−1) lies 0.81 eV above the valence-band top and 5.42 eV below the conduction-band bottom.", "Counting from the valence-band top, the study from r²SCAN's energies, in the same gap, has (0/−1) at 1.20 eV. That study's energy at a charge of 0 isn't plain r²SCAN's, whose self-interaction tends to spread a carrier. The trapped hole's energy is taken from its orbital, as calculated in the same structure without that carrier.", "At a charge of −1, it has 6 O at 2.21 to 2.31 Å, where Zr had 6 O at 2.08 to 2.17 Å. At a charge of 0, with one unpaired electron and 86% of the atoms' spin on two O, it has 6 O at 2.17 to 2.33 Å, where Zr had 6 O at 2.08 to 2.17 Å. At a charge of +1, it has 6 O at 2.12 to 2.34 Å, where Zr had 6 O at 2.08 to 2.17 Å, and lies 0.4 Å off the site, and 2 O atoms have moved 0.6 to 0.7 Å off their sites, and two O have formed a bond of 1.54 Å.", "With self-interaction taken out, the study in r²SCAN traps a hole 1.20 eV from the valence-band top, at a charge of 0. Methods can differ by half an eV or more on such a carrier, even on one structure.", "No starting structure put a second hole into the first one's distortion, so a state with two may lie lower than any here, which would deepen its level or add one.", "The level (+1/0) lies so near the valence-band top that the charge +1 may not be stable. In the study in r²SCAN, the last hole at a charge of +1 is bound hardly more deeply, if at all, than one that traps itself in the perfect crystal, which gains 0.76 eV with its self-interaction avoided. So it may belong or pass to the host, and that charge may not be stable. HSE06 often makes so wide a gap too narrow, by a few tenths of an eV or, in the widest, by over 2 eV, so levels may lie further from one edge or both than is given, and one just inside the true gap may be missed."]}, "run_times": {"this_property": ["Our DFT code, r²SCAN single point (10 atoms, 4×4×4 k-mesh): 6 s on 4 vCPUs (AMD EPYC).", "Our DFT code, HSE06 single point with band energies (10 atoms, 50 k-points, bands at 6 k-points): 74 s on 16 vCPUs (AMD EPYC).", "Our DFT code, r²SCAN single point with band energies (10 atoms, 5×5×5 k-mesh, bands at 4 k-points): 5 s on 4 vCPUs (AMD EPYC).", "Our DFT code, r²SCAN DFPT Γ-point phonons, permittivity and Born charges with their ground state (10 atoms, 4×4×4 k-mesh, further k-points of its own for the field's response): 19 s on 16 vCPUs (AMD EPYC).", "pydefect, finite-size charge corrections, 21 runs: 2 to 3 s each on 4 vCPUs, summing to 47 s.", "Its runs, timed or not, include those on the perfect crystal, and the semilocal search for the defect's structures."]}}